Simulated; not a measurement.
{"material": "AlN with Y on 16.7% of the cation sites, with the dopants in quasi-random arrangement 3, stress-free", "wanted": "its permittivity, stiffness and piezoelectric constants", "series": ["AlN with 8 Y on cation sites, in a cell of 48 formula units, stress-free: the dopants' arrangement changes", "AlN with 8 X on cation sites, in a cell of 48 formula units, with the dopants in quasi-random arrangement 3, stress-free: the element X changes", "AlN with n Y on cation sites, in a cell of 48 formula units, with the dopants in quasi-random arrangement 3, stress-free: the number n changes"], "method": "Plane-wave PAW DFT in our DFT code, at 0 K, in a neutral periodic cell of 48 formula units, Al40Y8N48, with a smooth cutoff centred at 570 eV (510 in HSE06). Structures were searched with the learned potential PET-MAD, and relaxed on the forces of r²SCAN+rVV10. The cations are in one fixed quasi-random arrangement. The cell's a and c are relaxed, and it keeps its hexagonal shape. Values in r²SCAN, PBEsol, LDA and HSE06 are each relaxed again in that functional, on its own lattice. Gaps are between the last filled and the first empty level on four k-points that include Γ, after a search for lower electronic states. Optical permittivities and Born charges are by perturbation theory, on k-points that our DFT code refines. The ions' harmonic response, the stiffness and the Berry phases are by finite differences on the k-point (¼, ¼, ¼), and in HSE06 on those four points.", "definitions": "Permittivities are relative and at fixed strain, stiffnesses are at fixed field, and piezoelectric constants are the proper ones. All are those of one domain, with no part from moving walls, hopping defects or a change of phase. Axis 3 is c, from a cation to the anion that it bonds along c, and the tensors are averaged about it. d33f = e33/C33 and e31f = e31 − e33·C13/C33 are a clamped film's, kt² = e33²/(e33² + ε₀·ε33·C33), and the sound speed is the longitudinal one at open circuit. The effective polar frequency is that at which one vibration with all the Born charges' strength would give the ions' part of the permittivity. The shifts are means along axis 3, for a field or a strain along it, and linearity is tested only there. Coordinations are Hoppe's effective ones.", "known_errors": ["Mean errors of r²SCAN+rVV10 against measurements at room temperature, with marks that were set beforehand: undoped wurtzites' stiffness, 5% on 15 values (mark 10%); undoped wurtzites' piezoelectric constants, 17% on 6 values (mark 20%); undoped wurtzites' static permittivity, 8% on 5 values (mark 15%); AlScN's stiffness, 5% on 14 values (mark 10%) and 8% on 6 changes with doping (mark 50%); AlScN's piezoelectric constants e, 10% on 11 values (mark 20%) and 22% on 2 changes with doping (mark 50%); AlScN's piezoelectric constants d, 13% on 7 values (mark 30%); d33 in wurtzite alloys other than AlScN, 57% on 4 values (mark 30%), which misses; their gain in d33, 37% on 6 changes with doping (mark 50%); AlN alloys' coupling, 36% on 7 values (mark 30%) and 65% on 2 changes with doping (mark 50%), which misses; AlN alloys' sound speed, 6% on 5 values (mark 7%) and 20% on 3 changes with doping (mark 50%); AlN alloys' static permittivity, 19% on 8 values (mark 20%); wurtzites' optical permittivity, 12% on 11 values (mark 10%) and 37% on 5 changes with doping (mark 50%), which misses.", "For AlN and its alloys alone, the sizes were off by these amounts: static permittivity −35 to +15% (9 values); constants e −13 to +24% (14 values); constants d −22 to +28% (9 values); coupling −4 to +94% (7 values); stiffness −16 to +14% (19 values); optical permittivity −6 to −3% (3 values).", "Most alloys' measured values are films' or resonators', and laboratories differ by up to about half, so that error may not all be the method's. Strained films, GaN's piezoelectric constants and hosts other than AlN, GaN and ZnO weren't checked against measurements.", "Against denser k-meshes, in three alloys, the semilocal permittivities, stiffnesses and e33 moved by 0.2% at most, and the shears' e by under 2%.", "In 8 polar cells VASP, along our DFT code's patterns of shifts, differed on average by 12.6% in the ions' part of ε33, 1.2% in e33 and 0.3% in C33.", "In 12 nitride alloys, the standard deviation between two or three quasi-random arrangements was 0 to 8% in e33, 1 to 12% in d33f and 0 to 5% in ε33."], "phases": {"wurtzite": {"static_permittivity_33": {"r²SCAN+rVV10": 11.08, "r²SCAN": 11.11, "PBEsol": 11.83, "LDA": 11.56, "HSE06": 11.04}, "static_permittivity_11": {"r²SCAN+rVV10": 9.26, "r²SCAN": 9.28, "PBEsol": 9.79, "LDA": 9.6, "HSE06": 9.1}, "optical_permittivity_33": {"r²SCAN+rVV10": 4.84, "r²SCAN": 4.82, "PBEsol": 5.3, "LDA": 5.21, "HSE06": 4.68}, "optical_permittivity_11": {"r²SCAN+rVV10": 4.74, "r²SCAN": 4.72, "PBEsol": 5.17, "LDA": 5.1, "HSE06": 4.58}, "e33_C_per_m2": {"r²SCAN+rVV10": 1.83, "r²SCAN": 1.78, "PBEsol": 1.93, "LDA": 2.0, "HSE06": 1.86}, "e31_C_per_m2": {"r²SCAN+rVV10": -0.68, "r²SCAN": -0.66, "PBEsol": -0.71, "LDA": -0.74, "HSE06": -0.68}, "e15_C_per_m2": {"r²SCAN+rVV10": -0.4, "r²SCAN": -0.38, "PBEsol": -0.41, "LDA": -0.43, "HSE06": -0.39}, "d33_pm_per_V": {"r²SCAN+rVV10": 9.7, "r²SCAN": 9.4, "PBEsol": 11.6, "LDA": 11.6, "HSE06": 10.1}, "d31_pm_per_V": {"r²SCAN+rVV10": -4.0, "r²SCAN": -3.9, "PBEsol": -4.8, "LDA": -4.8, "HSE06": -4.1}, "d15_pm_per_V": {"r²SCAN+rVV10": -4.3, "r²SCAN": -4.0, "PBEsol": -4.7, "LDA": -4.8, "HSE06": -4.0}, "d33f_pm_per_V": {"r²SCAN+rVV10": 6.4, "r²SCAN": 6.23, "PBEsol": 7.36, "LDA": 7.29, "HSE06": 6.6}, "e31f_C_per_m2": {"r²SCAN+rVV10": -1.44, "r²SCAN": -1.38, "PBEsol": -1.57, "LDA": -1.63, "HSE06": -1.47}, "thickness_coupling_kt2_percent": {"r²SCAN+rVV10": 10.7, "r²SCAN": 10.1, "PBEsol": 11.9, "LDA": 12.5, "HSE06": 11.2}, "C33_GPa": {"r²SCAN+rVV10": 286, "r²SCAN": 285, "PBEsol": 262, "LDA": 274, "HSE06": 282}, "C11_GPa": {"r²SCAN+rVV10": 311, "r²SCAN": 310, "PBEsol": 293, "LDA": 305, "HSE06": 312}, "C12_GPa": {"r²SCAN+rVV10": 142, "r²SCAN": 139, "PBEsol": 137, "LDA": 146, "HSE06": 141}, "C13_GPa": {"r²SCAN+rVV10": 118, "r²SCAN": 116, "PBEsol": 116, "LDA": 123, "HSE06": 119}, "C44_GPa": {"r²SCAN+rVV10": 94, "r²SCAN": 94, "PBEsol": 87, "LDA": 90, "HSE06": 96}, "sound_speed_along_c_km_per_s": {"r²SCAN+rVV10": 9.27, "r²SCAN": 9.25, "PBEsol": 8.95, "LDA": 9.08, "HSE06": 9.23}, "gap_eV": {"r²SCAN+rVV10": 3.68, "r²SCAN": 3.7, "PBEsol": 3.07, "LDA": 3.26, "HSE06": 4.46}, "lattice_constants_A": {"r²SCAN+rVV10": [3.225, 5.075], "r²SCAN": [3.229, 5.085], "PBEsol": [3.231, 5.074], "LDA": [3.206, 5.032], "HSE06": [3.227, 5.068]}, "what_explains_them_in_r²SCAN+rVV10": {"c_over_a": 1.574, "mean_u": 0.3865, "least_and_most_buckling_of_a_column_A": [0.21, 0.69], "volume_per_cation_site_A3": 22.86, "density_g_per_cm3": 3.727, "by_element": {"Al": {"coordination": 4.0, "bond_A": 1.909, "bader_charge_e": 2.49, "born_charge_11_33_e": [2.58, 2.71], "shift_against_N_pm_per_MV_per_cm": 0.25, "shift_against_N_pm_per_percent_of_strain": 0.88}, "Y": {"coordination": 4.0, "bond_A": 2.199, "bader_charge_e": 1.96, "born_charge_11_33_e": [3.22, 3.3], "shift_against_N_pm_per_MV_per_cm": 0.41, "shift_against_N_pm_per_percent_of_strain": 2.44}, "N": {"coordination": 3.7, "bond_A": 1.925, "bader_charge_e": -2.4, "born_charge_11_33_e": [-2.69, -2.81]}}, "largest_shear_stress_that_the_held_shape_leaves_GPa": 0.5, "effective_polar_frequency_11_33_per_cm": [595, 530], "ions'_part_of_the_permittivity_33": {"linear": 6.24, "between fields of ±1 MV/cm": 6.22}, "with_the_ions_clamped": {"e33_C_per_m2": -0.48, "C33_GPa": 406}, "ions'_part_of_e33_C_per_m2": {"linear": 2.31, "between strains of ±0.5%": 2.32}}}}, "changes": {"from": "AlN with Y on 16.7% of the cation sites, stress-free", "the wurtzite phase's static permittivity along c": {"r²SCAN+rVV10": -0.27, "r²SCAN": -0.29, "PBEsol": -0.29, "LDA": -0.27, "HSE06": -0.3, "methods_agree_on_the_sign": "yes"}, "the wurtzite phase's e33, in C/m²": {"r²SCAN+rVV10": 0.04, "r²SCAN": 0.04, "PBEsol": 0.02, "LDA": 0.02, "HSE06": 0.03, "methods_agree_on_the_sign": "yes"}, "the wurtzite phase's d33 with its plane clamped, in pm/V": {"r²SCAN+rVV10": 0.25, "r²SCAN": 0.25, "PBEsol": 0.18, "LDA": 0.17, "HSE06": 0.22, "methods_agree_on_the_sign": "yes"}, "the wurtzite phase's thickness coupling kt², in %": {"r²SCAN+rVV10": 0.8, "r²SCAN": 0.8, "PBEsol": 0.6, "LDA": 0.7, "HSE06": 0.8, "methods_agree_on_the_sign": "yes"}, "the wurtzite phase's C33, in GPa": {"r²SCAN+rVV10": -5, "r²SCAN": -6, "PBEsol": -3, "LDA": -4, "HSE06": -5, "methods_agree_on_the_sign": "yes"}}, "r²SCAN+rVV10_structure_of_the_wurtzite_phase": {"cell_A": [[9.675, 0.0, 0.0], [0.0, 11.172, 0.0], [0.0, 0.0, 10.151]], "fractional_positions": {"Al": "0.0008 0.9987 0.9954; 0.1608 0.2475 0.9996; 0.9957 0.1647 0.2469; 0.1629 0.4058 0.2484; 0.9963 0.9958 0.5046; 0.1637 0.2561 0.4974; 0.0029 0.1647 0.7501; 0.1637 0.4121 0.7497; 0.0073 0.5000 0.9958; 0.1551 0.7455 0.9905; 0.9967 0.6642 0.2499; 0.0003 0.4989 0.5056; 0.1549 0.7448 0.5132; 0.9982 0.6636 0.7514; 0.1667 0.9181 0.7603; 0.3378 0.0134 0.9996; 0.4978 0.2634 0.9938; 0.3364 0.1841 0.2422; 0.4923 0.4192 0.2454; 0.5001 0.2628 0.5071; 0.3314 0.1723 0.7575; 0.4975 0.4191 0.7500; 0.3228 0.4865 0.9948; 0.5108 0.9216 0.2561; 0.3257 0.4932 0.5071; 0.3242 0.6597 0.7546; 0.4956 0.9194 0.7576; 0.8388 0.2556 0.9905; 0.6772 0.0039 0.5171; 0.8415 0.2500 0.5150; 0.6669 0.1772 0.7430; 0.8366 0.4180 0.7529; 0.6648 0.4999 0.9914; 0.8469 0.7410 0.9992; 0.6683 0.6682 0.2516; 0.8323 0.9074 0.2534; 0.6740 0.4949 0.5074; 0.8416 0.7444 0.4978; 0.6759 0.6629 0.7529; 0.8446 0.9079 0.7460", "Y": "0.1652 0.9239 0.2340; 0.3285 0.0153 0.4983; 0.5010 0.7437 0.9953; 0.3154 0.6513 0.2479; 0.5074 0.7463 0.4979; 0.6832 0.0061 0.9814; 0.6638 0.1601 0.2585; 0.8278 0.4268 0.2435", "N": "0.9715 0.0079 0.1814; 0.1595 0.2423 0.1890; 0.0012 0.1626 0.4417; 0.1598 0.4166 0.4405; 0.0030 0.0001 0.6930; 0.1663 0.2479 0.6878; 0.9998 0.1627 0.9368; 0.1600 0.4070 0.9361; 0.0225 0.5070 0.1838; 0.1392 0.7451 0.1718; 0.0005 0.6607 0.4413; 0.1472 0.9025 0.4517; 0.0022 0.4996 0.6940; 0.1623 0.7514 0.7034; 0.0006 0.6589 0.9351; 0.1717 0.9204 0.9546; 0.3638 0.0210 0.1926; 0.4924 0.2646 0.1791; 0.3360 0.2019 0.4295; 0.5033 0.4250 0.4415; 0.3309 0.0044 0.7141; 0.4943 0.2542 0.6938; 0.3309 0.1767 0.9437; 0.4958 0.4249 0.9343; 0.3240 0.4684 0.1799; 0.5060 0.7579 0.2260; 0.3093 0.6549 0.4656; 0.5223 0.9358 0.4423; 0.3291 0.4944 0.6945; 0.4992 0.7465 0.7254; 0.3073 0.6492 0.9437; 0.4853 0.9291 0.9377; 0.6740 0.9764 0.1938; 0.8468 0.2453 0.1753; 0.6711 0.1725 0.4798; 0.8377 0.4107 0.4634; 0.6721 0.9987 0.7087; 0.8415 0.2520 0.7010; 0.6655 0.1979 0.9309; 0.8377 0.4207 0.9463; 0.6340 0.5170 0.1754; 0.8340 0.7427 0.1910; 0.6954 0.6487 0.4350; 0.8335 0.9139 0.4477; 0.6666 0.4981 0.6950; 0.8355 0.7456 0.6848; 0.6946 0.6569 0.9338; 0.8649 0.8960 0.9282"}}, "run_times": ["one phase's search with PET-MAD, and its r²SCAN+rVV10 relaxations in our DFT code (96 atoms): 159 s on 4 vCPUs (AMD EPYC).", "one phase's search with PET-MAD, and its r²SCAN+rVV10 relaxations in our DFT code (96 atoms): 186 s on 8 vCPUs (Intel Xeon).", "r²SCAN+rVV10 relaxations and responses to fields and strains, for 1 phase, in our DFT code (96 atoms): 1,085 s on 8 vCPUs (AMD EPYC).", "the phases relaxed again in r²SCAN, in our DFT code, with steps from PET-MAD (96 atoms): 39 s on 4 vCPUs (AMD EPYC).", "r²SCAN relaxations and responses to fields and strains, for 1 phase, in our DFT code (96 atoms): 596 s on 8 vCPUs (AMD EPYC).", "the phases relaxed again in PBEsol, in our DFT code, with steps from PET-MAD (96 atoms): 31 s on 4 vCPUs (AMD EPYC).", "PBEsol relaxations and responses to fields and strains, for 1 phase, in our DFT code (96 atoms): 381 s on 8 vCPUs (AMD EPYC).", "the phases relaxed again in LDA, in our DFT code, with steps from PET-MAD (96 atoms): 37 s on 4 vCPUs (AMD EPYC).", "LDA relaxations and responses to fields and strains, for 1 phase, in our DFT code (96 atoms): 266 s on 8 vCPUs (AMD EPYC).", "HSE06 relaxations and responses to fields and strains, for 1 phase, in our DFT code (96 atoms): 122 s on one H200."]}